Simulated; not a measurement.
{"material": "amorphous Hf₆₄Sr₃₆ oxide", "family": "amorphous high-κ oxides", "design": {"base": "Hf", "second": "Sr", "second_percent": 36, "third": null, "third_percent": 0, "fourth": null, "fourth_percent": 0, "nitrogen": 0}, "nominal_atomic_percent": {"Hf": 24.24, "O": 62.12, "Sr": 13.64}, "method": "One cell of this glass, which learned potentials quenched from the melt and DFT then relaxed. One cell's values scatter about the glass's. Springs kept the hot anions from pairing. So fast a quench leaves more disorder than a real glass has, and the composition may really crystallise or unmix. VASP then calculated the cells in r²SCAN+rVV10 at one k-point, without spin. A cell counts as relaxed if no force is over 0.15 eV/Å. A learned potential proposes how the ions follow a strain or a field, and directions in which it slides are pinned. That can leave one cell's modulus a fifth too high. The moduli are Voigt's averages, an upper bound. Neighbours are counted within 1.32 times the cation's usual distance to its three nearest anions, and their means are over the cations. The mean bond length averages each kind of bond's median. The formation energy is from the elements' crystals and molecules, whose runs had their own cutoff and k-meshes, with no correction. The electrons' responses are plain r²SCAN's. The spectrum is of independent electrons on a finer mesh, with the empty bands raised by HSE06's shift. Tauc's line is fitted where α is 30,000 to 200,000 per cm, and no gap is given where it ends well below the cells' lowest transitions. The index is at 633 nm, from ε∞ in a finite field, with that spectrum's dispersion.", "check_against_measurements": {"summary": "Against measurements on dense films and bulk glasses of oxides and oxynitrides, this method's mean error, and its root-mean-square error in a change, were: density 1% low and 5% (45 cases); Young's modulus 18% low and 21% (29 cases); index 1% high and 3% (34 cases); dielectric constant κ 3% low and 37% (76 cases); Tauc gap 13% low and 23% (31 cases, and 1 with no value). Over amorphous materials of all sorts, they were 1% high and 2% for 50 bond lengths, and 1% high and 13% for 53 coordination numbers. No formation energy or thermal conductivity was compared.", "properties": {"density": {"bar": "met", "least_change_taken_as_resolved": "12%"}, "Young's modulus": {"bar": "missed, with an error in a change of 21% (23% among films), against a bar of 11% and 64% for predicting no change", "least_change_taken_as_resolved": "26%"}, "refractive index": {"bar": "missed, with an error in a change of 4.1% among films, against a bar of 3.5% and 19% for predicting no change", "least_change_taken_as_resolved": "7%"}, "dielectric constant κ": {"bar": "missed, with an error in a change of 37% (45% among films), against a bar of 15% and 90% for predicting no change", "least_change_taken_as_resolved": "57%"}, "Tauc gap": {"bar": "missed, with an error in a change of 23%, against a bar of 9% and 39% for predicting no change", "least_change_taken_as_resolved": "26%"}, "mean bond length": {"bar": "missed, with an error in a change of 2.7% among films, against a bar of 2% and 22% for predicting no change", "least_change_taken_as_resolved": "4%"}, "mean coordination number": {"bar": "missed, with an error in a change of 13% (15% among films), against a bar of 10% and 69% for predicting no change", "least_change_taken_as_resolved": "17%"}}}, "atoms_in_the_cell": {"Hf": 24, "O": 62, "Sr": 14}, "density_g_per_cm3": 7.254, "youngs_modulus_gpa": 103.251, "mean_coordination": 6.263, "mean_bond_length_angstrom": 2.282, "formation_energy_ev_per_atom": -3.596, "static_dielectric_constant": 14.121, "refractive_index": 1.92, "tauc_gap_ev": 5.373, "bulk_modulus_gpa": 84.932, "shear_modulus_gpa": 39.792, "electronic_dielectric_constant": 3.583, "hse06_gap_between_levels_at_gamma_ev": 4.986, "failures": [], "structure_from_the_learned_potential": {"cubic_cell_side_angstrom": 11.424, "positions_angstrom": {"Hf": [[11.014, 5.536, 3.1], [3.372, 10.155, 8.113], [10.977, 7.619, 11.379], [3.007, 0.741, 1.88], [1.43, 10.352, 10.931], [9.105, 10.491, 11.158], [11.23, 1.73, 1.873], [9.727, 8.045, 5.379], [9.837, 11.292, 5.098], [3.351, 1.533, 9.657], [2.117, 4.329, 8.572], [5.095, 6.244, 0.402], [5.693, 3.206, 0.824], [4.742, 7.344, 7.96], [0.588, 3.36, 6.03], [7.561, 7.322, 9.79], [7.024, 9.495, 6.61], [2.61, 7.466, 2.138], [6.664, 0.873, 9.397], [7.278, 6.125, 6.451], [6.752, 1.157, 6.202], [2.343, 7.306, 9.819], [1.441, 0.491, 5.272], [8.477, 1.877, 0.272]], "O": [[5.857, 4.945, 1.813], [9.886, 8.973, 0.823], [2.803, 11.006, 6.417], [7.439, 7.902, 5.289], [2.766, 8.133, 7.848], [4.711, 11.345, 9.01], [6.808, 4.959, 4.955], [3.47, 5.864, 8.831], [9.52, 6.842, 10.228], [11.077, 7.784, 6.837], [0.922, 11.38, 1.161], [1.692, 2.343, 1.826], [7.321, 3.318, 10.843], [10.329, 2.612, 0.065], [9.082, 9.809, 6.588], [6.986, 11.131, 7.773], [0.63, 8.466, 9.858], [1.326, 8.61, 0.952], [2.097, 2.405, 5.17], [3.012, 6.621, 0.173], [7.836, 9.267, 10.165], [6.834, 7.855, 7.854], [7.72, 5.607, 8.462], [4.53, 10.763, 2.181], [1.787, 5.814, 2.846], [4.67, 7.532, 1.94], [6.695, 2.248, 7.925], [9.048, 5.73, 2.844], [9.198, 6.197, 6.057], [5.153, 2.003, 10.413], [2.039, 4.779, 6.561], [10.645, 3.551, 2.49], [1.873, 11.381, 9.026], [8.446, 1.386, 5.233], [5.537, 1.943, 4.969], [7.057, 0.191, 0.071], [6.442, 10.756, 5.167], [5.171, 5.873, 6.801], [1.02, 5.76, 9.738], [1.859, 2.845, 10.071], [3.599, 2.937, 8.145], [3.097, 0.244, 11.324], [11.009, 4.56, 4.909], [2.488, 8.415, 3.82], [11.287, 1.405, 6.411], [5.35, 7.32, 9.936], [7.111, 6.651, 0.207], [4.889, 9.192, 6.976], [4.5, 4.453, 11.137], [4.539, 2.077, 1.944], [10.896, 10.771, 10.25], [7.478, 2.568, 1.916], [8.716, 0.887, 9.818], [11.024, 0.812, 3.705], [11.06, 7.41, 4.018], [9.367, 9.757, 4.004], [0.181, 3.718, 7.989], [2.292, 11.351, 3.593], [9.492, 0.39, 1.288], [0.162, 10.311, 5.521], [3.125, 9.259, 10.147], [11.199, 6.001, 1.039]], "Sr": [[6.442, 0.597, 2.906], [8.541, 3.589, 4.02], [6.928, 6.724, 3.116], [1.576, 7.055, 5.595], [11.196, 9.824, 7.924], [8.949, 4.969, 0.561], [5.124, 9.947, 0.023], [11.053, 1.73, 9.265], [0.144, 9.726, 2.871], [1.77, 4.402, 0.598], [4.198, 3.807, 5.449], [10.352, 5.837, 8.145], [5.707, 4.151, 8.973], [4.124, 9.98, 4.474]]}}, "structure_relaxed_by_dft": {"cubic_cell_side_angstrom": 11.418, "positions_angstrom": {"Hf": [[11.014, 5.548, 3.11], [3.378, 10.146, 8.117], [10.97, 7.624, 11.365], [3.014, 0.732, 1.878], [1.431, 10.338, 10.932], [9.096, 10.49, 11.152], [11.231, 1.726, 1.876], [9.717, 8.051, 5.382], [9.826, 11.297, 5.113], [3.35, 1.521, 9.657], [2.116, 4.315, 8.568], [5.083, 6.24, 0.398], [5.697, 3.21, 0.814], [4.741, 7.341, 7.944], [0.571, 3.344, 6.033], [7.549, 7.314, 9.786], [7.023, 9.498, 6.619], [2.61, 7.467, 2.132], [6.659, 0.893, 9.382], [7.273, 6.13, 6.444], [6.72, 1.154, 6.19], [2.354, 7.29, 9.801], [1.433, 0.478, 5.264], [8.49, 1.887, 0.255]], "O": [[5.822, 4.947, 1.816], [9.88, 8.975, 0.823], [2.783, 10.989, 6.428], [7.434, 7.907, 5.291], [2.766, 8.128, 7.839], [4.721, 11.349, 9.002], [6.814, 4.938, 4.955], [3.475, 5.853, 8.81], [9.513, 6.846, 10.214], [11.061, 7.774, 6.853], [0.929, 11.374, 1.163], [1.709, 2.33, 1.824], [7.314, 3.304, 10.805], [10.343, 2.638, 0.07], [9.089, 9.812, 6.597], [7.003, 11.141, 7.77], [0.643, 8.469, 9.861], [1.331, 8.617, 0.958], [2.079, 2.392, 5.18], [2.993, 6.605, 0.177], [7.842, 9.261, 10.14], [6.827, 7.847, 7.85], [7.698, 5.602, 8.456], [4.544, 10.748, 2.193], [1.772, 5.814, 2.849], [4.662, 7.548, 1.929], [6.649, 2.256, 7.903], [9.039, 5.741, 2.848], [9.192, 6.196, 6.052], [5.149, 1.997, 10.418], [2.015, 4.769, 6.562], [10.677, 3.565, 2.492], [1.877, 11.385, 9.032], [8.425, 1.391, 5.233], [5.496, 1.916, 4.942], [7.085, 0.185, 0.08], [6.44, 10.747, 5.168], [5.148, 5.902, 6.739], [1.017, 5.756, 9.721], [1.875, 2.842, 10.087], [3.587, 2.917, 8.136], [3.111, 0.223, 11.322], [10.983, 4.554, 4.918], [2.495, 8.402, 3.827], [11.248, 1.378, 6.4], [5.345, 7.299, 9.927], [7.107, 6.648, 0.216], [4.899, 9.213, 6.992], [4.508, 4.454, 11.105], [4.551, 2.061, 1.924], [10.895, 10.758, 10.25], [7.485, 2.588, 1.898], [8.722, 0.903, 9.813], [11.02, 0.81, 3.707], [11.057, 7.416, 4.027], [9.346, 9.759, 4.008], [0.186, 3.684, 8.002], [2.295, 11.337, 3.591], [9.513, 0.41, 1.279], [0.16, 10.282, 5.498], [3.127, 9.247, 10.134], [11.181, 6.017, 1.046]], "Sr": [[6.456, 0.603, 2.908], [8.557, 3.588, 4.02], [6.903, 6.717, 3.113], [1.58, 7.062, 5.61], [11.209, 9.821, 7.915], [8.949, 4.987, 0.565], [5.125, 9.942, 0.03], [11.092, 1.707, 9.284], [0.126, 9.721, 2.873], [1.717, 4.392, 0.61], [4.179, 3.806, 5.404], [10.332, 5.799, 8.141], [5.69, 4.152, 8.958], [4.121, 9.972, 4.485]]}}, "run_times": ["melt and quench on the learned potential PET-MAD-S 1.6 (with VASP's single points, to correct its pressure), 6 runs (98 to 100 atoms): 5,362 to 25,077 s each on 4 vCPUs (AMD EPYC).", "r²SCAN+rVV10 relaxation in VASP, 6 runs (98 to 100 atoms): 367 to 4,368 s each on 16 vCPUs (AMD EPYC, Intel Xeon).", "r²SCAN response to a field in VASP, 4 runs (98 to 100 atoms): 1,172 to 2,372 s each on 16 vCPUs (AMD EPYC, Intel Xeon).", "r²SCAN+rVV10 force constants in VASP, 4 runs (98 to 100 atoms): 649 to 926 s each on 16 vCPUs (AMD EPYC, Intel Xeon).", "r²SCAN+rVV10 elastic constants in VASP, 5 runs (98 to 100 atoms): 997 to 2,417 s each on 16 vCPUs (AMD EPYC, Intel Xeon).", "HSE06 levels in VASP, 4 runs (98 to 100 atoms): 327 to 463 s each on 16 vCPUs (AMD EPYC).", "r²SCAN optical spectrum in VASP, 4 runs (98 to 100 atoms): 571 to 1,067 s each on 16 vCPUs (AMD EPYC, Intel Xeon).", "r²SCAN+rVV10 elastic constants in VASP, with no result: 1,559 s on 16 vCPUs (AMD EPYC)."]}